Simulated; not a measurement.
{"formula": "Pd3Pt3Zn", "space_group": "P6_3/m", "property": "orbital make-up of the electronic states", "method": {"name": "r²SCAN, with Löwdin's projections of the states", "program": "our DFT code", "known_error": "In our tests on 61 crystals, our DFT code and VASP agreed within 0.05 eV on a centre and 1 point on a share nine times in ten, but another choice of orbitals often changes a share by 10 to 60% of itself, and typically moves a centre by 0.1 eV, or by 0.3 for an early metal's d and 0.7 for a metal's p."}, "notes": ["Our DFT code projects the states on free atoms' orbitals, made orthogonal by Löwdin's method, and our own script averages over energy, so counts and shares are approximate.", "A shell's centre is the mean energy of the middle 80% of its filled states, over all its element's atoms, and its marks are the means around their 10% and 90% points. Its count includes its share of the bonds, so a formally empty shell has one too.", "In our tests against measurement (in arXiv:1505.05245 and arXiv:2007.11150), r²SCAN put the d states of Zn and Cd 1.6 to 3.2 eV too high.", "Energies are from the Fermi level, and states are counted down to −12 eV, or −17 for Zn 3d. A shell may have gaps between its marks, so its centre is a mean and needn't be a level. Weight in a distant band can pull a mark far out, and the centre too.", "Densities of states are of both spins, and are converged to about 5%, except beside narrow peaks and in dips. Those at the Fermi level are averaged over about 0.1 eV, so beside a steep edge they take in its tail.", "The rest of the states lies in shells that aren't named, such as most elements' outer s, or in no orbital, as between the atoms. Most metals' empty p shells aren't projected on, so their neighbours' counts and shares take in part of that weight.", "These states are calculated without spin–orbit coupling, which would split Pt 5d."], "caution": "The crystal's structure or ground state is in some doubt; see the notes after the results.", "values": {"filled_shells": {"Pd 4d": {"electrons_per_atom": 9.3, "centre_eV": -2.7, "lower_mark_eV": -5.0, "upper_mark_eV": -0.6}, "Pt 5d": {"electrons_per_atom": 9.0, "centre_eV": -3.14, "lower_mark_eV": -5.6, "upper_mark_eV": -0.5}, "Zn 3d": {"electrons_per_atom": 10.0, "centre_eV": -7.01, "lower_mark_eV": -7.1, "upper_mark_eV": -6.2}}, "states_at_the_fermi_level_per_eV_per_atom": 1.28, "mean_states_per_eV_per_atom_in_ranges_from_the_fermi_level": {"−1.5 to 0 eV": 1.42, "−0.3 to 0 eV": 1.53, "0 to 0.3 eV": 0.9, "0 to 1.5 eV": 0.42}, "shares_at_the_fermi_level_percent": {"Pt 5d": 53, "Pd 4d": 40, "the rest": 7}, "states_at_the_fermi_level_per_eV_per_atom_of_its_element": {"Pd 4d": 1.18, "Pt 5d": 1.59, "Zn 3d": 0.012}}, "structure": {"cell": {"a": 7.262, "c": 4.578}, "sites": [["Pd", "6h", 0.4731, 0.0909, 0.25], ["Pt", "6h", 0.0472, 0.8061, 0.25], ["Zn", "2c", "1/3", "2/3", 0.25]], "relaxed_in": "r²SCAN", "starting_structure": "a calculated one from the Alexandria database"}, "ground_state": {"method": "r²SCAN", "program": "our DFT code", "energy_above_hull_meV_per_atom": 64, "magnetic_order": "ferromagnetic", "kind_of_order_is_decided_in_this_method": false}, "notes_on_the_results": {"notes": ["Within 1.5 eV of the Fermi level the density of states, per eV and atom and averaged over about 0.1 eV, is highest (1.65) at −0.25 eV. Within 1.5 eV of the Fermi level it is lowest (0.25) at +0.60 eV.", "The remaining notes are on the crystal's structure and ground state.", "The magnetic order is undecided, since the lowest states are too close to rank with confidence. DFT often gives a metal weak moments that the real one lacks, so this one's may not be real.", "The moments vanish in a run with spin–orbit coupling, so the magnetic order that is given may exist only without it."]}, "run_times": {"this_property": ["Our DFT code, r²SCAN single point with density of states (14 atoms, 288 k-points, 1,694-point k-mesh for the density of states, spin-polarised): 1.9 min on 16 vCPUs (Intel Xeon)."]}}